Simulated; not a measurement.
{"fragment": "CH3CHI", "formula": "C2H4I", "covered_by": "CO*, 12 in the cell, or 10.7 a nm²", "face": "Mo(110)", "about": "Part of a network of reactions for the thermal atomic layer deposition of Mo on itself. The slab was cut from the crystal at rev-vdW-DF2's lattice (a = 3.149 Å), and is 6.7 Å thick, with its lowest 50% of atoms held. In rev-vdW-DF2's tests of this slab with Cl, CO and an adatom, a finer k-mesh than the energies' moved an energy of adsorption by up to 0.03 eV (1.5%), a wider cell (where the site was the same) by 0.02 eV (0.8%), and more held layers by 0.02 eV (0.9%), where the percentages are of those energies' mean size. ", "method": "Plane-wave PAW DFT in our DFT code. rev-vdW-DF2 made the structures and vibrations, from starts that learned potentials proposed, and r²SCAN+rVV10, optB88-vdW and RPBE are single points on those structures. optB88-vdW is close kin to rev-vdW-DF2, so their agreement shows little. RPBE has no dispersion, so it binds large fragments too weakly, to the slab and to each other. A star marks what is adsorbed. Energies are electronic, with no zero-point energy unless they say so. PET-MAD ran with D3 dispersion. The slab is Mo64, with its lowest 32 atoms held, in a cell of 1.12 nm² by 25 Å, with a dipole correction. Its k-mesh is 2×2 shifted for structures and 3×3 for energies, which are extrapolated from a Gaussian smearing of 0.2 eV. Each energy had a search for lower electronic states. rev-vdW-DF2's also tested for a magnet, and the other methods have spin only where it found one. In a bond or a structure the slab's atoms are marked (s) and the layer's (l), and z is from the slab's highest atom under the layer alone. Atoms count as bonded within 1.22 times the sum of their covalent radii plus 0.1 Å, and hollows of different stacking aren't told apart. Wavenumbers are with the slab held still, so by the reduced mass the stretch of a bond to one of its atoms is too low, by up to about half where that atom is much the lighter. The layer is held still too, so the stretch of a heavy atom's bond to one of its light atoms can be several times too low. The layer's copies are spectators, and whatever the equation names is added to them. Every structure has that same count, which stay whole on the slab but are arranged anew, and its energy is taken against the layer alone, as its own search arranged it, which needn't be the lowest way. What is added can squeeze the spectators into the rest of a small cell, which can cost more than on a wide face at this coverage. Only a metal atom that is added, bare or in a complex, may bond to spectators, and not if one of its ligands is their like. Any other bond to one counts as another species, and so as another step. Whether such a layer would form, or last at a process's temperature, isn't tested here.", "the_layer_alone_in_rev-vdW-DF2": {"copies_by_their_bonds": {"C to 1 Mo": 8, "C to 3 Mo": 4}}, "known_errors": ["Against 9 binding energies of H, O and small molecules on Ru, Rh and Ir, derived from measurements, the mean absolute error was 0.33 eV (29% of the mean size) in rev-vdW-DF2, 0.49 (43%) in r²SCAN+rVV10, 0.33 (29%) in optB88-vdW and 0.29 (25%) in RPBE. In rev-vdW-DF2, all of them were too strong. RPBE's error is mostly that of NH₃ and two alkanes, which it binds too weakly or not at all. In rev-vdW-DF2, 7 differences between them of over 0.2 eV (0.61 on average) were 25% off, and 100% had the right sign. So rev-vdW-DF2 missed our pass mark (0.2 eV and 25%, with differences under 50% off and 85% right in sign). Trends between faces are barely tested. No measured case had a halogen, a precursor or a large ligand, or was on Mo or a compound.", "That check is of clean faces. Among spectators only two values were checked, water's binding among O on Ru and CO's barrier to burning among O on Rh (with 0.44 of a layer, against the measured 0.5), and the mean absolute error was 0.18 eV (20% of the mean size) in rev-vdW-DF2, 0.33 (37%) in r²SCAN+rVV10, 0.18 (21%) in optB88-vdW and 0.27 (30%) in RPBE. These are too few for a pass.", "A lower arrangement may exist. A fragment that is no step's reactant has seldom had such a start.", "Of 161 random states and tops on covered faces, a search twice as long from another seed found one lower by over 0.1 eV for 29 (18%), by 1.12 eV at most, and only a higher one for 25. It found one for 1 of the 2 that had none.", "In 14 random cases with no spin in the narrower cells, VASP's r²SCAN+rVV10 gave the saddles' heights over their two ends within 0.008 eV of this program's on average (1.0% of their mean size), and 0.04 eV at worst."], "search": "The learned potential PET-MAD relaxed 56 starts, and then 32 changes to the lowest. Some were set aside, as it broke up (25 starts); it bonded to a spectator (1 start). Another learned potential relaxed the lowest again. DFT relaxed 5 of the proposed structures.", "reaction": "2 CH4(g) + HI(g) → CH3CHI* + 2.5 H2(g)", "its_energy_eV": {"covered": {"rev-vdW-DF2": 2.19, "r²SCAN+rVV10": 2.2, "optB88-vdW": 2.26, "RPBE": 4.66, "range": "2.47 eV, 87% of their mean size (0.07 eV without RPBE)", "signs": "agree"}}, "in_rev-vdW-DF2": {"bonded": "C to 1 Mo; I to 3 Mo", "bonds_to_the_slab_Å": {"C5–Mo(s)": [2.25], "I7–Mo(s)": [2.72, 2.89, 3.35]}, "own_bonds_Å": {"C1–H2": 1.09, "C1–H3": 1.1, "C1–H4": 1.1, "C1–C5": 1.51, "C5–H6": 1.09, "C5–I7": 2.26}, "bader_charge_e": -0.07, "bader_charges_e": {"C1": 0.03, "H2": 0.06, "H3": 0.06, "H4": 0.02, "C5": -0.43, "H6": 0.08, "I7": 0.13}, "work_function_eV": {"the_layer_alone": 6.63, "with_it": 6.06}, "wavenumbers_cm-1": "93 97 131 173 192 277 288 348 407 904 938 1023 1029 1237 1361 1425 1438 2943 3010 3046 3114", "to_the_nearest_spectators_Å": ["H2–O(l) 2.23", "H3–O(l) 2.23", "H6–O(l) 2.27"], "structure_Å": "C1 0.00 0.00 3.67; H2 -1.08 0.16 3.68; H3 0.51 0.95 3.88; H4 0.27 -0.66 4.51; C5 0.57 -0.53 2.37; H6 1.65 -0.60 2.53; I7 0.27 -2.77 2.36; Mo(s) 0.38 -0.25 0.15; Mo(s) 1.35 -2.90 -0.13; Mo(s) -1.38 -2.86 -0.01; O(l) -2.80 1.40 2.99; O(l) -0.19 2.91 3.05; O(l) 2.99 1.20 2.88"}, "notes": ["On the clean face it relaxed to CH3CH* + I*."], "doubts": ["Some of these results are doubtful; see the notes after them."], "notes_on_the_results": {"doubts": ["In rev-vdW-DF2 2 of 5 starts of CH3CHI* didn't stay as they were. The lowest of those became CH3CH* + I*, 1.26 eV below the given state, which may be short-lived."]}, "run_times": ["a search for a fragment's layers with the learned potential PET-MAD (104 atoms): 2,762 s on 16 vCPUs (AMD EPYC).", "anneals by molecular dynamics, and relaxations with a learned potential, and not DFT (88 atoms): 91 s on one shared H100.", "relaxations with a learned potential, and not DFT, 2 runs (88 to 95 atoms): 1 to 2 s each on one shared H100.", "rev-vdW-DF2 relaxation of a slab in our DFT code, 10 runs (88 to 95 atoms): 81 to 713 s each on 16 vCPUs (AMD EPYC, Intel Xeon).", "rev-vdW-DF2 single point on a slab in our DFT code, with a search for lower electronic states, 4 runs (88 to 95 atoms): 43 to 470 s each on 16 vCPUs (AMD EPYC, Intel Xeon).", "a search for a fragment's poses with the learned potential PET-MAD (71 atoms): 252 s on 16 vCPUs (AMD EPYC).", "a search for a fragment's poses among spectators with the learned potential PET-MAD (95 atoms): 549 s on 16 vCPUs (AMD EPYC).", "r²SCAN+rVV10 single point on a slab in our DFT code, with a search for lower electronic states, 2 runs (88 to 95 atoms): 214 to 494 s each on 16 vCPUs (AMD EPYC, Intel Xeon).", "optB88-vdW single point on a slab in our DFT code, with a search for lower electronic states, 2 runs (88 to 95 atoms): 65 to 296 s each on 16 vCPUs (AMD EPYC, Intel Xeon).", "RPBE single point on a slab in our DFT code, with a search for lower electronic states, 2 runs (88 to 95 atoms): 53 to 92 s each on 16 vCPUs (AMD EPYC).", "rev-vdW-DF2 force constants of an adsorbate by finite differences in our DFT code, 2 runs (95 atoms): 280 to 475 s each on 16 vCPUs (AMD EPYC)."]}